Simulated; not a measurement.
{"formula": "K2EuSiSe5", "space_group": "P2_1/c", "property": "relaxed structure and ground state", "method": {"name": "B3LYP", "program": "our DFT code", "in_general": "The crystal is relaxed with density functional theory in our DFT code, a plane-wave PAW code, using B3LYP, a hybrid functional that was fitted to molecules, with a fifth of exact exchange, with spin. DFT starts from a learned potential's guess (PET-MAD or PET-OMat) where that lies near the starting structure, and from the starting structure too where the guess goes far. A few collinear magnetic orders are tried wherever a moment survives, and the relaxation keeps the starting symmetry unless such an order lowers it. All this is at 0 K, for perfectly ordered crystals, without zero-point energy, spin–orbit coupling, a Hubbard U or long-range dispersion forces. Here r²SCAN relaxes each crystal first and searches its magnetic orders. B3LYP then relaxes it again on a coarser k-mesh, and its energy is corrected to the usual mesh by the change that r²SCAN shows between the two. In HSE06, where we tested it, that leaves an error of about 2 meV per atom in an insulator, and up to 20 in a metal. Where both functionals give a crystal no moments and a gap of over 0.15 eV, and r²SCAN shows that the coarser mesh displaces its structure, that is corrected in the same way.", "caveats": ["With divalent europium a hybrid's gap can depend on the code. In HSE06, on the same structures of 18 such crystals, VASP's gap was 6 to about 75% narrower than that of our DFT code, with a median of 13%. The difference was mostly about 0.2 eV, so it matters most in narrow gaps. Our DFT code is probably nearer to HSE06's own result, since its all-electron and PAW gaps agreed within 3% in three such crystals, though no independent code has confirmed that."]}, "notes": ["Eu's 4f electrons are in the valence. Functionals often place such levels poorly, and we haven't tested B3LYP on them."], "structure": {"cell": {"a": 12.039, "b": 10.256, "c": 9.24, "beta": 91.34}, "sites": [["K", "4e", 0.0694, 0.1844, 0.0742], ["K", "4e", 0.204, 0.5621, 0.89], ["Eu", "4e", 0.4722, 0.2171, 0.1269], ["Si", "4e", 0.2494, 0.0345, 0.7952], ["Se", "4e", 0.0765, 0.4925, 0.1972], ["Se", "4e", 0.2308, 0.6104, 0.4914], ["Se", "4e", 0.2839, 0.2429, 0.8714], ["Se", "4e", 0.3944, 0.5221, 0.154], ["Se", "4e", 0.3983, 0.5783, 0.6413]], "relaxed_in": "B3LYP", "starting_structure": "a measured one from the Crystallography Open Database", "before_relaxation": {"space_group": "P2_1/c", "cell": {"a": 11.669, "b": 9.844, "c": 8.917, "beta": 91.58}, "sites": [["K", "4e", 0.0602, 0.1973, 0.0443], ["K", "4e", 0.1959, 0.5581, 0.8718], ["Eu", "4e", 0.4838, 0.2337, 0.1029], ["Si", "4e", 0.2526, 0.0218, 0.7879], ["Se", "4e", 0.0742, 0.5159, 0.1947], ["Se", "4e", 0.2427, 0.622, 0.4944], ["Se", "4e", 0.2855, 0.2404, 0.8495], ["Se", "4e", 0.3977, 0.5405, 0.139], ["Se", "4e", 0.4063, 0.5638, 0.6556]]}}, "values": {"volume_Å3_per_atom": 31.68, "density_g_per_cm3": 3.8, "formation_energy_eV_per_atom": -1.247, "band_gap_eV": 2.39, "least_direct_gap_eV": 2.4, "magnetic_order": "ferromagnetic", "net_spin_moment_μB_per_formula_unit": 7.0, "largest_atomic_spin_moment_μB": 6.93}, "measured": ["Measured at 171 K: a = 11.669 Å, b = 9.844 Å, c = 8.917 Å and β = 91.58° (Evenson and Dorhout, Inorganic Chemistry, 2001; COD 4319632). The relaxed volume is 11.4% larger. In the measured cell, the relaxed fractional coordinates put the farthest atom 0.31 Å from its measured place. One K atom's nearest K in the measured crystal lies at 3.93 Å, and in the relaxed one those two lie 4.21 Å apart. Either the calculation or the measurement may be at fault, since published coordinates are often much less sure than the cell."], "notes_on_the_results": {"notes": ["Relaxed K₂EuSiSe₅: space group P2_1/c, 36 atoms in the primitive cell, 31.68 Å³ per atom, 3.80 g/cm³", "Neighbours: K1 has 7 Se at 3.28 to 3.93 Å and 1 Si at 3.74 Å [1 more Se at 4.49 Å]. K2 has 7 Se at 3.32 to 3.74 Å. Eu has 8 Se (7 at 3.16 to 3.36 and 1 at 3.92 Å) [1 more Se at 4.08 Å]. Si has 4 Se at 2.27 to 2.36 Å [SiSe₄ tetrahedron, angles 97 to 117°]. Se1 has 1 Si at 2.27 Å and 5 K (4 at 3.34 to 3.50 and 1 at 3.93 Å). Se2 has 1 Si at 2.36 Å, 1 Se at 2.44 Å (Si–Se–Se 105°), 4 K at 3.50 to 3.74 Å and 1 Eu at 3.92 Å. Se3 has 1 Si at 2.29 Å, 2 Eu at 3.25 and 3.26 Å and 3 K (1 at 3.28, 1 at 3.42 and 1 at 3.80 Å). Se4 has 1 Si at 2.28 Å, 2 Eu at 3.25 and 3.28 Å and 1 K at 3.33 Å. Se5 has 1 Se at 2.44 Å, 3 Eu (1 at 3.16, 1 at 3.28 and 1 at 3.36 Å) and 1 K at 3.32 Å.", "DFT ends in this structure both from the starting structure and from a learned potential's guess. Those two relaxations were in r²SCAN, from whose result B3LYP went on.", "Formation energy: −1.247 eV per atom, from bcc K (space group Im-3m), distorted bcc Eu (space group Cmme, antiferromagnetic in the lowest state that our search found in B3LYP), Si (space group Fd-3m) and trigonal Se (space group P3_121).", "Magnetism: ferromagnetic, with a net moment of 7.00 μB per formula unit (μ₀M = 0.286 T). The moments within atomic spheres, whose radii are about 0.4 of each atom's shortest bond and so grow with it, are Eu 6.93 μB. This order is the lowest that a search in r²SCAN found from 13 collinear starts. B3LYP didn't give both parallel and opposed spins in states that can be compared, so no energy between orders is given. In r²SCAN itself, the best order with opposed spins lies within 0.1 meV per Eu of parallel spins.", "r²SCAN had relaxed the crystal to 28.66 Å³ per atom.", "Band gap (B3LYP): 2.39 eV, indirect, from Γ to a point near k = (0.34, 0.01, 0.18). At their nearest, the two edges' k-points lie 0.22 Å⁻¹ apart. Both edges belong to the majority spin. The least direct gap within one spin is 2.40 eV, at a point near k = (0.34, 0.01, 0.18). On this structure r²SCAN's gap is 0.49 eV, and direct. Here k is in the reciprocal axes of the conventional cell."]}, "run_times": {"this_calculation": ["The learned potential PET-OMat, first guess at the structure, which DFT may not use (36 atoms): 8 s on 4 vCPUs (Intel Xeon).", "Our DFT code, r²SCAN single point, 25 runs (spin-polarised): from 17 s (36 atoms, 12 k-points) to 3.2 min (36 atoms, 64 k-points) on 16 vCPUs, summing to 25 min.", "Our DFT code, r²SCAN single point (36 atoms, 4 k-points, spin-polarised): 54 s on 4 vCPUs (Intel Xeon).", "Our DFT code, r²SCAN relaxation, 2 runs (36 atoms, spin-polarised): 62 s (12 k-points, 8 steps) and 2.9 min (24 k-points, 10 steps) on 16 vCPUs (AMD EPYC).", "Our DFT code, B3LYP single point, 2 runs (36 atoms, 4 k-points, spin-polarised): 47 s to 2.3 min each on 32 vCPUs (AMD EPYC).", "Our DFT code, PBEsol+U single point (36 atoms, 4 k-points, spin-polarised): 84 s on 4 vCPUs (Intel Xeon).", "Our DFT code, B3LYP single point (36 atoms, 4 k-points, spin-polarised): 9.7 min on 32 vCPUs (AMD EPYC).", "Our DFT code, B3LYP relaxation (36 atoms, 4 k-points, spin-polarised, 13 steps): 4.1 min on 32 vCPUs (AMD EPYC).", "Our DFT code, r²SCAN single point with band energies, 3 runs (36 atoms, 36 k-points, spin-polarised): from 4.7 min (bands at 34 k-points) to 5.8 min (bands at 70 k-points) on 16 vCPUs (Intel Xeon), summing to 15 min.", "Our DFT code, B3LYP single point with band energies (36 atoms, 4 k-points, bands at 1 k-point, spin-polarised): 64 s on 32 vCPUs (AMD EPYC).", "Together these used 22 vCPU-hours."]}}